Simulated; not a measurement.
{"formula": "Ba2AuScO6", "space_group": "Fm-3m", "property": "lattice thermal conductivity", "of": {"temperature_K": 600}, "method": {"name": "the phonons' Boltzmann equation with three-phonon, four-phonon and isotope scattering, and wave-like tunnelling between branches, on forces from r²SCAN", "program": "The DFT code, phono3py 4.13 and FourPhonon 1.3, with our own scripts for the force constants", "known_error": "In our test of r²SCAN near 300 K on 7 crystals with such strongly damped phonons, it was typically a factor of 1.4 from the measured value, and mostly too low."}, "notes": ["The crystal is taken as perfectly ordered, and any mixing of its elements on one kind of site, as in a solid solution, would usually lower the conductivity, and greatly if their masses differ widely.", "The conductivity is a mean over directions, for the perfect lattice as it is at 0 K, whether or not that survives to this temperature.", "The force constants were fitted to the forces in 52 randomly displaced supercells, with Born charges found by perturbation theory with r²SCAN.", "The strongest bonds set the cubic forces' share, which says little of a loosely held atom.", "The carriers' medians are weighted by the heat that each mode carries, and that of the free path needn't be the product of the other two. These medians follow whichever modes still carry the heat, so more scattering can raise them.", "Branches are counted from the lowest at each wavevector.", "The phonons' mesh has 729 wavevectors, and a listed mode's share of the heat is that of all its equivalent wavevectors together. The modes nearest Γ also stand for the longer waves that the mesh misses, so their shares, and those of the lowest frequencies, depend on the mesh.", "Tunnelling between branches is in the conductivity, and is left out of the shares of the heat and of the medians.", "Wavevectors q are in the reciprocal axes of the conventional cell.", "The values leave out spin–orbit coupling.", "The remaining notes are on the crystal's structure and ground state.", "In our tests on compounds of Rh, Ir, Pd, Pt or Au with oxygen or a halogen, the gap in r²SCAN was typically 30 to 50% narrower than HSE06's, which may itself be too wide."], "caution": "Some of these results are doubtful; see the notes after them.", "values": {"conductivity_W_per_m_K": 3.4, "isotopically_pure_conductivity_W_per_m_K": 3.4, "conductivity_in_100_nm_grains_W_per_m_K": 2.7, "frequency_below_which_heat_is_carried_in_100_nm_grains_cm-1": {"50%": 81, "90%": 202}, "percent_of_heat_by_the_lowest_three_branches_in_100_nm_grains": 69, "lattice_thermal_diffusivity_mm2_per_s": 1.2, "isochoric_heat_capacity_MJ_per_m3_K": 2.85, "heat_carriers": {"median_free_path_nm": 19, "median_speed_km_per_s": 3.2, "median_lifetime_ps": 6.4, "percent_of_heat_capacity_that_carries_half_the_heat": 0.76}, "frequency_below_which_heat_is_carried_cm-1": {"50%": 73, "90%": 177}, "percent_of_heat_by_frequency_cm-1": {"0 to 50": 34, "50 to 100": 40, "100 to 150": 11, "150 to 200": 8, "200 to 250": 2, "250 to 300": 2, "over 300": 4}, "percent_of_heat_by_branch": {"1": 22, "2": 22, "3": 33, "4": 1, "5": 0, "6": 1, "7 to 30": 21}, "modes_that_carry_the_most_heat": [{"branch": 3, "at": "q = (1/9, 1/9, 1/9)", "equivalent_wavevectors": 8, "frequency_cm-1": 46, "speed_km_per_s": 5.7, "lifetime_ps": 16, "percent_of_heat": 10.5}, {"branch": 3, "at": "q = (1/3, 1/9, 1/9)", "equivalent_wavevectors": 24, "frequency_cm-1": 84, "speed_km_per_s": 4.8, "lifetime_ps": 6.5, "percent_of_heat": 6.3}, {"branch": 3, "at": "q = (2/9, 2/9, 0)", "equivalent_wavevectors": 12, "frequency_cm-1": 73, "speed_km_per_s": 5.2, "lifetime_ps": 9.4, "percent_of_heat": 5.8}, {"branch": 1, "at": "q = (1/9, 1/9, 1/9)", "equivalent_wavevectors": 8, "frequency_cm-1": 27, "speed_km_per_s": 3.4, "lifetime_ps": 21, "percent_of_heat": 4.8}, {"branch": 2, "at": "q = (1/9, 1/9, 1/9)", "equivalent_wavevectors": 8, "frequency_cm-1": 27, "speed_km_per_s": 3.4, "lifetime_ps": 21, "percent_of_heat": 4.8}, {"branch": 3, "at": "q = (2/9, 0, 0)", "equivalent_wavevectors": 6, "frequency_cm-1": 53, "speed_km_per_s": 5.6, "lifetime_ps": 10, "percent_of_heat": 4.5}, {"branch": 2, "at": "q = (1/3, 1/9, 1/9)", "equivalent_wavevectors": 24, "frequency_cm-1": 50, "speed_km_per_s": 3.1, "lifetime_ps": 6.8, "percent_of_heat": 2.7}, {"branch": 1, "at": "q = (1/3, 1/9, 1/9)", "equivalent_wavevectors": 24, "frequency_cm-1": 50, "speed_km_per_s": 3.0, "lifetime_ps": 6.5, "percent_of_heat": 2.5}], "heat_capacity_weighted_anharmonic_linewidth_percent_of_frequency": 4.2, "cubic_forces_at_classical_thermal_displacements_percent_of_harmonic": 22, "four_phonon_percent_of_heat_carrying_phonons_scattering": 12, "tunnelling_percent_of_conductivity": 10}, "structure": {"cell": {"a": 8.189}, "sites": [["Ba", "8c", 0.25, 0.25, 0.25], ["Au", "4a", 0, 0, 0], ["Sc", "4b", 0.5, 0.5, 0.5], ["O", "24e", 0.2449, 0, 0]], "relaxed_in": "r²SCAN", "starting_structure": "a calculated one from the Open Quantum Materials Database"}, "ground_state": {"method": "r²SCAN", "program": "dft", "energy_above_hull_meV_per_atom": 1, "magnetic_order": "none"}, "notes_on_the_results": {"notes": ["The conductivity would be 14% higher without four-phonon scattering, and unchanged in the relaxation-time approximation.", "Our own correction for the longest sound waves, which phono3py's mesh samples poorly, gives 14% of the conductivity.", "The grains' walls are taken to scatter every phonon. The conductivity in grains includes 0.35 W/(m K) of tunnelling, which was calculated again with the walls' scattering added to the modes' widths.", "Tunnelling isn't calculated again for the mean values without four-phonon scattering and with one isotope of each element, but is held at 0.35 W/(m K).", "By the fitted force constants, the lowest optical mode at Γ is 120 cm⁻¹, with 100% of its kinetic energy on O; and the lowest mode of the waves that double the cell, at X, is 95 cm⁻¹, moving the atoms mostly along the wavevector, with 100% of its kinetic energy on Ba. A mode can be low because its atoms are heavy, so these shares needn't show which atom is held most loosely.", "At 600 K its phonons are strongly damped. Heat then also shifts their frequencies, which is left out, and can change the value by a third or more.", "A separate calculation of its harmonic spectrum, by frozen waves, found no imaginary mode at its own wavevectors."]}, "run_times": {"this_property": ["Drawing of randomly displaced supercells: 1 s on 4 vCPUs (AMD EPYC).", "r²SCAN single point, 30 runs: from 8 s (50 atoms, 9 k-points) to 16 s (50 atoms, 12 k-points) on 16 vCPUs (AMD EPYC), summing to 5.2 min.", "r²SCAN single point, 26 runs: from 13 s (30 atoms, 12 k-points) to 26 s (40 atoms, 12 k-points) on 4 vCPUs (AMD EPYC), summing to 8.2 min.", "r²SCAN DFPT permittivity and Born charges with their ground state (10 atoms, 5×5×5 k-mesh, 7×7×7 k-mesh for the density and further k-points of its own for the field's response): 42 s on 4 vCPUs (AMD EPYC).", "phono3py and FourPhonon, phonon Boltzmann transport with three-phonon scattering and randomly sampled four-phonon processes, after a fit of force constants to given forces (10 atoms, 729 three-phonon q-points): 55 s on 16 vCPUs (AMD EPYC).", "Together these used 2.2 vCPU-hours."]}}